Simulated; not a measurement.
{"formula": "CaCrOsP2", "space_group": "I-4m2", "property": "relaxed structure and formation energy", "method": {"name": "r²SCAN", "program": "dft", "known_error": "On magnetic metals in our tests, it missed measured formation enthalpies by 0.08 eV per atom and volumes by 2% on average. Its competing phases and elements may have used any of our builds. Put on one zero, their energies agreed within 0.13 meV per atom in nine of ten, but about one magnetic run in fifty ended in another state."}, "notes": ["A learned potential took the relaxation's first steps, and DFT finished it. No distortion of lower symmetry was looked for, except any that an order of spins or orbitals brings, so the crystal may be unstable against one.", "The values with spin–orbit coupling rest on a further run, with no atom moved and the spins started along c. All the others leave it out.", "The hull is built from a list of measured and predicted phases of these elements, in the same method. Most of those were relaxed by a learned potential and then loosely by DFT, which in a few left the potential's cell as it was.", "In our tests the cohesive energies of 22 transition metals missed by 0.4 eV per atom on average, and a compound carries its elements' errors in proportion.", "The states at the Fermi level are averaged over about 0.1 eV.", "Our list of phases has no other structure of this formula, so none was compared.", "r²SCAN puts the magnetic metals Cr, Fe and Co too low in energy beside many of their compounds, so one that has been made can seem unstable, most of all where that element is among its competing phases. In our tests, the formation energies of CoSb, Co₂P, Zr₂Co, HfCo₂, FeGe, FeSi and Cr₃Si lay about 0.1 to 0.2 eV per atom above measured ones, but those of Pt's alloys with Cr or Fe (CrPt₃, FePt, FePt₃ and Fe₃Pt) lay about as far below.", "r²SCAN can give a metal moments that are too large, or that the real one lacks, and can choose the wrong order."], "structure": {"cell": {"a": 3.992, "c": 10.086}, "sites": [["Ca", "2a", 0, 0, 0], ["Cr", "2c", 0, 0.5, 0.25], ["Os", "2d", 0, 0.5, 0.75], ["P", "4e", 0, 0, 0.3731]], "relaxed_in": "r²SCAN", "before_relaxation": {"source": "a calculated one from the Alexandria database", "space_group": "I-4m2", "cell": {"a": 4.017, "c": 10.024}, "sites": [["Ca", "2a", 0, 0, 0], ["Cr", "2c", 0, 0.5, 0.25], ["Os", "2d", 0, 0.5, 0.75], ["P", "4e", 0, 0, 0.3727]]}}, "values": {"formation_energy_eV_per_atom": -0.773, "energy_above_hull_meV_per_atom": 5, "cohesive_energy_eV_per_atom": 4.87, "band_gap_eV": 0.0, "states_at_fermi_level_per_eV_per_atom": 0.26, "unenhanced_sommerfeld_coefficient_mJ_per_K2_per_mol_of_atoms": 0.6, "density_g_per_cm3": 7.11, "volume_Å3_per_atom": 16.08, "magnetic_order": "ferromagnetic", "kind_of_order_is_decided_in_this_method": true, "net_moment_μB_per_formula_unit": 2.66, "formation_energy_with_spin_orbit_eV_per_atom": -0.764, "band_gap_with_spin_orbit_eV": 0.0, "states_at_fermi_level_with_spin_orbit_per_eV_per_atom": 0.27, "dimensions_of_bonding": 3, "is_polar": false, "nearest_neighbours_Å": {"Cr–P": 2.35, "Os–P": 2.35, "Ca–P": 3.1}, "neighbours": {"Ca": "8 P at 3.10 Å", "Cr": "4 P at 2.35 Å and 4 Os at 2.82 Å [CrP₄ tetrahedron, angles 106 to 116°]", "Os": "4 P at 2.35 Å and 4 Cr at 2.82 Å [OsP₄ tetrahedron, angles 106 to 116°]", "P": "2 Cr at 2.35 Å, 2 Os at 2.35 Å, 1 P at 2.56 Å and 4 Ca at 3.10 Å"}, "shortest_distances_of_other_pairs_Å": {"Ca–Cr": 3.22, "Ca–Os": 3.22, "Ca–Ca": 3.99, "Cr–Cr": 3.99, "Os–Os": 3.99}, "lowest_mixture_of_other_formulas": [{"formula": "CrOsP", "space_group": "Pnma", "share_of_atoms": 0.6, "formation_energy_eV_per_atom": -0.441, "structure_is_by_analogy": true}, {"formula": "CaP", "space_group": "P-62m", "share_of_atoms": 0.4, "formation_energy_eV_per_atom": -1.283, "structure_is_from": "the Materials Project"}], "energy_above_that_mixture_meV_per_atom": 5}, "notes_on_the_results": {"notes": ["Through its 8 P, Ca shares faces with 4 Ca, edges with 4 Ca, 4 Cr and 4 Os, and corners with 8 Cr and 8 Os. Through its 4 P, Cr shares edges with 4 Ca and 4 Os, and corners with 8 Ca and 4 Cr (Cr–P–Cr 116°). Through its 4 P, Os shares edges with 4 Ca and 4 Cr, and corners with 8 Ca and 4 Os (Os–P–Os 116°).", "The formation energy is relative to fcc Ca, antiferromagnetic bcc Cr, hcp Os and black P (measured enthalpies usually start from red P or else from white P, which lies higher)."]}, "run_times": {"relaxation_and_ground_state": ["The learned potential PET-OMat, first guess at the structure, which DFT may not use (5 atoms): 11 s on 4 vCPUs (AMD EPYC).", "r²SCAN single point, 7 runs: from 8 s (5 atoms, 128 k-points, spin-polarised) to 63 s (10 atoms, 288 k-points, spin-polarised, light settings) on 4 vCPUs (Intel Xeon), summing to 3.8 min.", "r²SCAN single point, 4 runs (spin-polarised): from 14 s (10 atoms, 588 k-points) to 37 s (20 atoms, 392 k-points) on 16 vCPUs (Intel Xeon), summing to 82 s.", "r²SCAN relaxation (5 atoms, 512 k-points, spin-polarised, 5 steps): 26 s on 4 vCPUs (Intel Xeon).", "r²SCAN relaxation, 2 runs (spin-polarised): 17 s (10 atoms, 256 k-points, 6 steps) and 27 s (20 atoms, 128 k-points, 5 steps) on 16 vCPUs (Intel Xeon).", "r²SCAN single point with band energies (5 atoms, 1,568 k-points, bands at 284 k-points, spin-polarised): 13 s on 16 vCPUs (Intel Xeon).", "r²SCAN single point with density of states (5 atoms, 243 k-points, 1,944-point k-mesh for the density of states, spin-polarised): 53 s on 4 vCPUs (Intel Xeon).", "r²SCAN+SOC single point with density of states (5 atoms, 243 k-points, 1,944-point k-mesh for the density of states): 20 s on 16 vCPUs (Intel Xeon).", "Together these used 63 vCPU-minutes."]}}